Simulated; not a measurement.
{"formula": "Li5PSe4F2", "space_group": "Amm2", "property": "band gap", "method": {"name": "HSE06, without phonons or spin–orbit coupling, but for the values that name the coupling", "program": "dft", "known_error": "In our tests on 150 semiconductors to which it gave 1 to 4 eV, HSE06 missed the measured gap by 0.3 eV on average, and was up to about 1 eV too narrow in ionic ones."}, "notes": ["Coordinates of k are in the reciprocal axes of the conventional cell."], "values": {"band_gap_eV": 2.19, "gap_type": "indirect", "valence_top_at": "zone-boundary point k = (0.5, 1, 0)", "conduction_bottom_at": "zone-boundary point k = (0, 1, 0)", "least_direct_gap_eV": 2.43, "least_direct_gap_at": "zone-boundary point k = (0, 1, 0)", "band_gap_with_spin_orbit_eV": 2.2}, "structure": {"cell": {"a": 7.052, "b": 10.466, "c": 5.991}, "sites": [["Li", "2a", 0, 0, 0], ["Li", "8f", 0.2218, 0.1825, 0.3161], ["P", "2b", 0.5, 0, 0.8106], ["Se", "4c", 0.2313, 0, 0.6235], ["Se", "4e", 0.5, 0.1709, 0.0272], ["F", "4d", 0, 0.1483, 0.1713]], "relaxed_in": "r²SCAN", "starting_structure": "a calculated one, made by putting other elements into a structure from the Materials Project or the Crystallography Open Database and relaxing it with the learned potential PET-OMat"}, "ground_state": {"method": "r²SCAN", "program": "dft", "energy_above_hull_meV_per_atom": 70, "band_gap_eV": 1.62, "magnetic_order": "none"}, "notes_on_the_results": {"notes": ["The gap with spin–orbit coupling is HSE06's, plus the 0.01 eV that the coupling adds to the gap in r²SCAN on this structure."]}, "run_times": {"this_property": ["HSE06 single point with band energies (12 atoms, 48 k-points, bands at 2 k-points): 13 s on 16 vCPUs (AMD EPYC).", "r²SCAN+SOC single point with band energies (12 atoms, 48 k-points, with a search for the band edges over many further k-points): 34 s on 16 vCPUs (Intel Xeon).", "Together these used 13 vCPU-minutes.", "Of these, the runs added for a study of the band edges with spin–orbit coupling (methods run: r²SCAN+SOC) used 9.1 vCPU-minutes.", "A calculation may also rest on runs that weren't added for it."]}}